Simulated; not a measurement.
{"formula": "BeO", "space_group": "P6_3/m", "property": "Bader charges", "method": {"name": "r²SCAN, with Bader's analysis of the density", "program": "our DFT code", "known_error": "In our tests on over 100 crystals, our DFT code's and VASP's mean charges of an element differed by 0.01 e in the median, and by about 0.3 e at most, in perchlorates, where our DFT code's match a calculation with all the electrons."}, "notes": ["A Bader charge is not an oxidation state: in a salt it's usually smaller, and in an alloy it also counts how the atoms share the space.", "Our own script averages the atoms' charges, and gives any maximum of the density on a bond between two like atoms of a non-metal or metalloid to those atoms.", "The remaining notes are on the crystal's structure and ground state.", "The gap in r²SCAN is typically 20 to 30% too narrow, by our tests."], "caution": "The crystal's structure or ground state is in some doubt; see the notes after the results.", "structure": {"cell": {"a": 6.389, "c": 2.746}, "sites": [["Be", "6h", 0.0667, 0.4051, 0.25], ["O", "6h", 0.0907, 0.6866, 0.25]], "relaxed_in": "r²SCAN", "starting_structure": "a calculated one from the Alexandria database"}, "values": {"mean_charges_e": {"Be": 1.76, "O": -1.76}, "mean_basin_volumes_Å3": {"Be": 1.4, "O": 14.7}}, "ground_state": {"method": "r²SCAN", "program": "our DFT code", "energy_above_hull_meV_per_atom": 72, "magnetic_order": "none"}, "notes_on_the_results": {"notes": ["The remaining notes are on the crystal's structure and ground state.", "The crystal lies 72 meV per atom above another structure of this formula, a measured one (COD 9008861) in space group P6_3mc."]}, "run_times": {"this_property": ["Our DFT code, r²SCAN single point with Bader charges (12 atoms, 504 k-points): 10 s on 4 vCPUs (AMD EPYC)."]}}